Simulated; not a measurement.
{"formula": "BaCu6Sn2", "space_group": "P4/mmm", "property": "relaxed structure and formation energy", "method": {"name": "r²SCAN", "program": "dft", "known_error": "On alloys and other crystals with few anions or none in our tests, it missed measured formation enthalpies by 0.05 eV per atom and volumes by 1.5% on average. Its competing phases and elements may have used any of our builds. Put on one zero, their energies agreed within 0.13 meV per atom in nine of ten, but about one magnetic run in fifty ended in another state."}, "notes": ["The values with spin–orbit coupling rest on a further run, with no atom moved. All the others leave it out.", "The hull is built from a list of measured and predicted phases of these elements, in the same method. Most of those were relaxed by a learned potential and then loosely by DFT, which in a few left the potential's cell as it was.", "In our tests the cohesive energies of 22 transition metals missed by 0.4 eV per atom on average, and a compound carries its elements' errors in proportion.", "The states at the Fermi level are averaged over about 0.1 eV.", "A label such as Cu1 counts that element's sites, in the structure's order.", "The formation energy is relative to bcc Ba, fcc Cu and grey Sn.", "Our list of phases has no other structure of this formula, so none was compared.", "r²SCAN puts grey tin, the reference for Sn, about 0.1 eV per atom too far below white tin, the metal (against the real difference in Mehl et al., arXiv:2010.07168). So a metal's formation energy can be about 0.1 eV too high for each Sn atom, as our fit to measured intermetallics also finds, with a wide scatter. That changes its energy above the hull only where elemental Sn is a competing phase."], "structure": {"cell": {"a": 4.41, "c": 8.554}, "sites": [["Ba", "1a", 0, 0, 0], ["Cu", "1b", 0, 0, 0.5], ["Cu", "1d", 0.5, 0.5, 0.5], ["Cu", "4i", 0, 0.5, 0.3536], ["Sn", "2h", 0.5, 0.5, 0.1875]], "relaxed_in": "r²SCAN", "before_relaxation": {"source": "a guess, made by putting other elements into a known structure and scaling its cell", "space_group": "P4/mmm", "cell": {"a": 4.516, "c": 8.268}, "sites": [["Ba", "1a", 0, 0, 0], ["Cu", "1b", 0, 0, 0.5], ["Cu", "1d", 0.5, 0.5, 0.5], ["Cu", "4i", 0, 0.5, 0.3238], ["Sn", "2h", 0.5, 0.5, 0.165]]}}, "values": {"formation_energy_eV_per_atom": -0.098, "energy_above_hull_meV_per_atom": 134, "cohesive_energy_eV_per_atom": 3.65, "band_gap_eV": 0.0, "states_at_fermi_level_per_eV_per_atom": 0.33, "unenhanced_sommerfeld_coefficient_mJ_per_K2_per_mol_of_atoms": 0.78, "density_g_per_cm3": 7.55, "volume_Å3_per_atom": 18.48, "magnetic_order": "none", "formation_energy_with_spin_orbit_eV_per_atom": -0.099, "band_gap_with_spin_orbit_eV": 0.0, "states_at_fermi_level_with_spin_orbit_per_eV_per_atom": 0.33, "dimensions_of_bonding": 3, "is_polar": false, "nearest_neighbours_Å": {"Cu–Cu": 2.5, "Cu–Sn": 2.62, "Ba–Sn": 3.51}, "neighbours": {"Ba": "8 Sn at 3.51 Å and 8 Cu at 3.74 Å", "Cu1": "8 Cu at 2.54 Å [cube]", "Cu2": "8 Cu at 2.54 Å and 2 Sn at 2.67 Å", "Cu3": "5 Cu (1 at 2.50 and 4 at 2.54 Å), 2 Sn at 2.62 Å and 2 Ba at 3.74 Å [4 more Cu at 3.12 Å]", "Sn": "5 Cu (4 at 2.62 and 1 at 2.67 Å), 1 Sn at 3.21 Å and 4 Ba at 3.51 Å"}, "lowest_mixture_of_other_formulas": [{"formula": "Cu", "share_of_atoms": 0.667}, {"formula": "BaSn2", "space_group": "P-3m1", "share_of_atoms": 0.333, "formation_energy_eV_per_atom": -0.696, "structure_is_from": "the Materials Project"}], "energy_above_that_mixture_meV_per_atom": 134}, "notes_on_the_results": {"notes": ["DFT reaches this structure both by itself and after a learned potential has taken the relaxation's first steps. No distortion of lower symmetry was looked for, except any that an order of spins or orbitals brings, so the crystal may be unstable against one.", "No lower state came from starting with parallel spins."]}, "run_times": {"relaxation_and_ground_state": ["The learned potential PET-MAD, first guess at the structure, which DFT may not use (9 atoms): 12 s on 4 vCPUs (AMD EPYC).", "r²SCAN single point, 6 runs (9 atoms): from 9 s (192 k-points, light settings) to 20 s (192 k-points, spin-polarised, light settings) on 4 vCPUs (AMD EPYC), summing to 86 s.", "r²SCAN relaxation, 2 runs (9 atoms, 6 steps): 17 s (100 k-points) and 21 s (216 k-points) on 4 vCPUs (AMD EPYC).", "r²SCAN relaxation (9 atoms, 512 k-points, 6 steps): 14 s on 16 vCPUs (AMD EPYC).", "r²SCAN single point with band energies (9 atoms, 294 k-points, bands at 144 k-points): 11 s on 16 vCPUs (AMD EPYC).", "r²SCAN single point with density of states (9 atoms, 128 k-points, 1,024-point k-mesh for the density of states): 16 s on 4 vCPUs (AMD EPYC).", "r²SCAN+SOC single point with density of states (9 atoms, 128 k-points, 1,024-point k-mesh for the density of states): 27 s on 16 vCPUs (AMD EPYC).", "Together these used 24 vCPU-minutes."]}}